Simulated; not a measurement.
{"formula": "Sc3Ni2IrAl3", "space_group": "P-62m", "property": "Mössbauer parameters", "of": {"nucleus": "193Ir"}, "method": {"name": "r²SCAN", "program": "dft", "known_error": "These runs use's own PAW data, which differ from the ground state's."}, "notes": ["Spin–orbit coupling is left out, which can move the gradients at and beside Ir. In our tests it moved some heavy elements' by next to nothing, and Bi's in Bi₂Se₃ by over half."], "values": {"sites": {"Ir": {"isomer_shift_mm_per_s": 1.64, "quadrupole_splitting_mm_per_s": 0.84, "Vzz_1e21_V_per_m2": 5.46, "asymmetry": 0, "Vzz_axis": "along c"}}}, "structure": {"cell": {"a": 6.643, "c": 3.872}, "sites": [["Sc", "3f", 0.4162, 0, 0], ["Ni", "2d", "1/3", "2/3", 0.5], ["Ir", "1a", 0, 0, 0], ["Al", "3g", 0.7497, 0, 0.5]], "relaxed_in": "r²SCAN", "starting_structure": "a calculated one from the Open Quantum Materials Database"}, "ground_state": {"method": "r²SCAN", "program": "dft", "energy_above_hull_meV_per_atom": 77, "magnetic_order": "none"}, "notes_on_the_results": {"notes": ["The parameters are for atoms at rest. Velocities are for the γ ray of 73 keV. The splitting has the sign of eQVzz, for the ground level's tabulated quadrupole moment Q of +751 mb (Stone, IAEA, INDC(NDS)-0833, 2021).", "At Ir, a coarser mesh of k-points changes the quadrupole splitting by 0.06 mm/s.", "By Löwdin's projections in the DFT code, Ir's d orbitals hold 8.22 electrons, and dxy + dx²−y² − (dxz + dyz)/2 − dz² is +0.03, with z along the axis of Vzz. These counts move charge from anions to cations, so they compare only between sites with like neighbours, and to about 0.03 electron. A positive imbalance makes Vzz more positive, but uneven p orbitals, which aren't counted, often outweigh it.", "The isomer shift is against Ir metal, from the density at the nucleus by a straight line that is fitted to the measured shifts of 7 sites. So few sites make the known error itself unsure, and five of them are complex ions, which we calculated in salts of our own choice."]}, "run_times": {"this_property": ["r²SCAN single point with electric field gradients (9 atoms, 3,087 k-points): 2.5 min on 4 vCPUs (Intel Xeon).", "r²SCAN single point with electric field gradients on a coarser k-mesh as a check (9 atoms, 1,700 k-points): 49 s on 4 vCPUs (Intel Xeon).", "r²SCAN single point (9 atoms, 832 k-points): 24 s on 4 vCPUs (AMD EPYC).", "Together these used 15 vCPU-minutes."]}}